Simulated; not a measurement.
{"formula": "La2ZrTiIr2", "space_group": "Ibam", "property": "electric field gradients and quadrupole couplings", "method": {"name": "r²SCAN", "program": "dft", "known_error": "These runs use's own PAW data, which differ from the ground state's."}, "notes": ["The gradients are for atoms at rest. Vzz is the tensor's principal value of largest size. A coupling is the size of eQVzz/h, for the isotope's tabulated quadrupole moment Q (Stone, IAEA, INDC(NDS)-0833, 2021).", "Spin–orbit coupling is left out, which can move the gradients at and beside Ir. In our tests it moved some heavy elements' by next to nothing, and Bi's in Bi₂Se₃ by over half."], "caution": "Some of these results are doubtful; see the notes after them.", "structure": {"cell": {"a": 6.488, "b": 13.435, "c": 6.518}, "sites": [["La", "8j", 0.2221, 0.3137, 0], ["Zr", "4a", 0, 0, 0.25], ["Ti", "4b", 0.5, 0, 0.25], ["Ir", "8j", 0.2334, 0.5958, 0]], "relaxed_in": "r²SCAN", "starting_structure": "a calculated one from the Alexandria database"}, "values": {"sites": {"La": {"Vzz_1e21_V_per_m2": 2.65, "asymmetry": 0.08, "isotope": "139La", "quadrupole_coupling_size_MHz": 13.2, "highest_NQR_line_MHz": 2.82}, "Zr": {"Vzz_1e21_V_per_m2": 6.66, "asymmetry": 0.6, "isotope": "91Zr", "quadrupole_coupling_size_MHz": 28.4, "highest_NQR_line_MHz": 8.01}, "Ti": {"Vzz_1e21_V_per_m2": 2.61, "asymmetry": 0.56, "isotope": "49Ti", "quadrupole_coupling_size_MHz": 15.6, "highest_NQR_line_MHz": 3.23}, "Ir": {"Vzz_1e21_V_per_m2": 11.6, "asymmetry": 0.69, "Vzz_axis": "along b", "isotope": "191Ir", "quadrupole_coupling_size_MHz": 229, "highest_NQR_line_MHz": 123}}}, "ground_state": {"method": "r²SCAN", "program": "dft", "energy_above_hull_meV_per_atom": 22, "magnetic_order": "none"}, "notes_on_the_results": {"notes": ["By Löwdin's projections in the DFT code, Ir's d orbitals hold 8.02 electrons, and dxy + dx²−y² − (dxz + dyz)/2 − dz² is −0.07, with z along the axis of Vzz. These counts move charge from anions to cations, so they compare only between sites with like neighbours, and to about 0.03 electron. A positive imbalance makes Vzz more positive, but uneven p orbitals, which aren't counted, often outweigh it.", "The gradient at Ir is less sure than the known error says.", "At La, Zr and Ti, a coarser mesh of k-points may change the gradient by up to a quarter, or by 0.04 × 10²¹ V/m² where it is small."]}, "run_times": {"this_property": ["r²SCAN single point with electric field gradients (12 atoms, 720 k-points): 2.0 min on 4 vCPUs (Intel Xeon).", "r²SCAN single point with electric field gradients on a coarser k-mesh as a check (12 atoms, 320 k-points): 56 s on 4 vCPUs (Intel Xeon).", "r²SCAN single point (12 atoms, 320 k-points): 22 s on 16 vCPUs (Intel Xeon).", "Together these used 17 vCPU-minutes."]}}